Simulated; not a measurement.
{"formula": "SrZr(PO4)2", "space_group": "P-1", "property": "surface energy and band edges", "of": {"face": "(0 1 1)", "termination": "O (out of 3 O), with 2 O (out of 3 O) at 0.46 Å and O at 0.75 Å beneath it as cut"}, "method": {"name": "r²SCAN on a slab, with HSE06 for the band edges that are marked so", "program": "dft", "known_error": "In our tests on ten faces, ionisation energies were on average 0.4 eV off in HSE06 and 0.8 in r²SCAN, and up to 1.1 and 1.7 too low (MgO), and seven faces' affinities 0.3 and 0.4 eV off on average, and up to 0.9 and 1.2; the surface energy is untested."}, "notes": ["The band edges are the crystal's own, and leave out the face's states in the gap.", "The cut isn't flat, but goes round some atoms.", "The cut breaks 10.3 Sr–O (2.65 to 2.85 Å) and 3.4 Zr–O (2.03 Å) bonds per nm², for the two new faces together.", "The slab is bare and stoichiometric. A learned potential (PET-OMat) chose its cut and starting positions, from which r²SCAN relaxed it, with its middle held. A reconstruction may have been missed.", "The remaining notes are on the crystal's structure and ground state.", "The gap in r²SCAN is typically 20 to 30% too narrow, by our tests."], "caution": "Some of these results are doubtful; see the notes after them.", "values": {"surface_energy_J_per_m2": 0.65, "ionisation_energy_eV": 8.24, "electron_affinity_eV": 3.38, "ionisation_energy_hse06_eV": 9.1, "electron_affinity_hse06_eV": 3.0, "gap_at_face_eV": 3.99, "filled_surface_states_above_valence_top_eV": 0.77, "empty_surface_states_below_conduction_bottom_eV": 0.1, "tensile_surface_stress_averaged_over_directions_N_per_m": 2.0, "outer_atoms_move_out_from_slab_middle_A": {"O": -0.06}}, "structure": {"cell": {"a": 5.143, "b": 7.753, "c": 7.911, "alpha": 92.6, "beta": 95.97, "gamma": 90.35}, "sites": [["Sr", "2i", 0.1988, 0.0241, 0.2705], ["Zr", "2i", 0.1614, 0.5268, 0.2224], ["P", "2i", 0.2847, 0.2492, 0.872], ["P", "2i", 0.2995, 0.7098, 0.6251], ["O", "2i", 0.0617, 0.6858, 0.7281], ["O", "2i", 0.0878, 0.2574, 0.7091], ["O", "2i", 0.192, 0.4175, 0.9663], ["O", "2i", 0.2387, 0.0872, 0.961], ["O", "2i", 0.2697, 0.5803, 0.4732], ["O", "2i", 0.3105, 0.8971, 0.5778], ["O", "2i", 0.4301, 0.7266, 0.1679], ["O", "2i", 0.4518, 0.3335, 0.2594]], "relaxed_in": "r²SCAN", "starting_structure": "a calculated one from the Materials Project", "slab": {"atoms": 72, "thickness_A": 16.2, "surface_cell": {"a": 5.14, "b": 11.33, "gamma": 86.1}}}, "ground_state": {"method": "r²SCAN", "program": "dft", "energy_above_hull_meV_per_atom": 5, "magnetic_order": "none"}, "notes_on_the_results": {"notes": ["Relaxing moves O atoms by up to 1.2 Å, so the values are of a face that has rearranged, and may no longer end as it was cut.", "Another cut of this face gives 0.69 J/m²."]}, "run_times": {"this_property": ["The learned potential PET-OMat, first guess at the structure, which DFT may not use (24 atoms): 12 s on 4 vCPUs (Intel Xeon).", "The learned potential PET-OMat, screening and relaxations of candidate slabs, 3 runs (at most 128 atoms): from 2.4 min (1 face) to 23 min (18 faces) on 16 vCPUs (AMD EPYC), summing to 29 min.", "r²SCAN relaxation in a fixed cell, 8 runs (cell with vacuum): from 30 s (48 atoms, 12 k-points, 6 steps) to 73 s (72 atoms, 12 k-points, 8 steps) on 16 vCPUs (AMD EPYC), summing to 6.4 min.", "r²SCAN single point, 15 runs: from 8 s (24 atoms, 48 k-points) to 39 s (72 atoms, 12 k-points, cell with vacuum) on 16 vCPUs (AMD EPYC), summing to 4.8 min.", "r²SCAN single point with band energies, 4 runs (72 atoms, cell with vacuum): from 58 s to 79 s (both of those: 8 k-points, bands at 22 k-points) on 16 vCPUs (AMD EPYC), summing to 4.4 min.", "r²SCAN single point with band energies, 2 runs (24 atoms, bands at 1 k-point): 10 s (16 k-points) and 12 s (24 k-points) on 4 vCPUs (AMD EPYC).", "HSE06 single point with band energies (24 atoms, 16 k-points, bands at 2 k-points): 23 s on 16 vCPUs (Intel Xeon).", "HSE06 single point, 4 runs (48 atoms, 6 k-points, cell with vacuum): 12 to 15 min each on 16 vCPUs (AMD EPYC), summing to 53 min.", "Together these used 26 vCPU-hours.", "These runs were for 4 cuts of its faces together."]}}